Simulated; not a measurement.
{"title": "Cl* + H* → HCl(g), at neighbouring atoms of two dimers in one row (Ge–Cl and Ge–H) on otherwise H-covered Ge(001)-2×1, with one Ga atom as the first atom's partner in its dimer", "sort": "recombinative desorption", "process": "epitaxy on Ge from the vapour, or its doping, pretreatment or contamination", "equation": "Cl* + H* → HCl(g)", "surface": "H-covered Ge(001)-2×1, with one Ga atom as the first atom's partner in its dimer: rows of dimers, eight to a cell. Each dangling bond bears H, except on Ga and at the reacting site. The site is neighbouring atoms of two dimers in one row (Ge and Ge), of which the first bears Cl and the second H. In the equation, * marks a group on the surface.", "series": [{"series": "recombinative desorption, as a guest atom changes (reaction: Cl* + H* → HCl(g); crystal: Ge; face: (001)-2×1; cover of the other sites: H; at neighbouring atoms of two dimers in one row (Ge–Cl and Ge–H))", "what_changes": "a guest atom", "here": "with one Ga atom as the first atom's partner in its dimer"}, {"series": "recombinative desorption, as the crystal changes (reaction: Cl* + H* → HCl(g); face: (001)-2×1; cover of the other sites: H; site: neighbouring atoms of two dimers in one row; a guest atom: with one Ga atom as the first atom's partner in its dimer)", "what_changes": "the crystal", "here": "Ge, at neighbouring atoms of two dimers in one row (Ge–Cl and Ge–H)"}, {"series": "recombinative desorption, as the reaction changes (crystal: Ge; face: (001)-2×1; cover of the other sites: H; site: neighbouring atoms of two dimers in one row; a guest atom: with one Ga atom as the first atom's partner in its dimer)", "what_changes": "the reaction", "here": "Cl* + H* → HCl(g), at neighbouring atoms of two dimers in one row (Ge–Cl and Ge–H)"}, {"series": "recombinative desorption, as the cover of the other sites changes (reaction: Cl* + H* → HCl(g); crystal: Ge; face: (001)-2×1; a guest atom: with one Ga atom as the first atom's partner in its dimer; at neighbouring atoms of two dimers in one row (Ge–Cl and Ge–H))", "what_changes": "the cover of the other sites", "here": "H"}], "method": {"slab": "The slab has 7 atomic layers, and was built at the bulk's r²SCAN+rVV10 lattice constants. Its lowest two layers are held, as is the underside's ending of H. The top's reconstruction and cover were chosen, and weren't tested against others. For this record DFT relaxed all but the 64 held atoms of the slab's 159 (GaGe₁₁₁H₄₆Cl), in a periodic cell of 16.00 by 16.00 Å at 90° (2.56 nm²) that is 25 Å high.", "dft": "Plane-wave PAW DFT in our DFT code, with a cutoff of 510 eV (around which the plane waves fade out), the single k-point (0.25, 0.25), Gaussian smearing of 0.02 eV and a dipole correction. Each gas is one molecule in a box, at the same cutoff. Structures were converged on r²SCAN+rVV10's own forces, to 0.03 eV/Å unless a doubt says otherwise, by our optimiser, in which a learned potential only chooses the next point. Each energy is then a single point with a search for lower electronic states, magnetic ones included. The values in HSE06-D3(BJ), rev-vdW-DF2 and RPBE are such single points on r²SCAN+rVV10's structures, and not those methods' own minima or saddles. RPBE has no dispersion term, so can put a state that dispersion binds, as it does a large adsorbed molecule, far too high.", "search": "Paths were searched with the potential PET-MAD (PET-MAD-S 1.6, learned from r²SCAN without spin), with D3(BJ) added. From 1 choice of reacting atoms it relaxed 95 poses with the bonds half made, tried to climb from 1 of them to saddles, and drove the bonds from 10 other starts, and found 11 paths, repeats included. One of the lowest paths was then tried in DFT. A lower path, or another reaction altogether, may exist.", "zero_point_terms": "They are harmonic, from the vibrations of 10 atoms at and around the reacting bonds, with all the others held. Each is for r²SCAN+rVV10's own states, and needn't suit a method whose value is between others."}, "known_errors": ["This sort of step missed our check against measurements. Against 6 measured barriers to the desorption of H₂ from Si, Ge and diamond, and of HCl and HBr from Ge, with zero-point terms added and the lowest of our mechanisms for each, r²SCAN+rVV10 was off by 0.33 eV on average (15% of their mean size), and too high in 4. On the same structures the error was 0.34 eV (15%) in HSE06-D3(BJ), 0.43 eV (19%) in rev-vdW-DF2, 0.49 eV (21%) in RPBE. Of 8 differences over 0.3 eV between those cases, r²SCAN+rVV10 had the right sign in 8, and was off by 0.63 eV (39%) on average. Most of the references rest on desorption peaks with an assumed prefactor, and are uncertain by about 15%. The largest misses, on diamond, are each for one mechanism. ", "In 94 random steps of this kind, a second search with two to four times the tries found a path more than 0.1 eV lower, or one with no barrier, in 6, where barriers averaged 1.0 eV. Six slower ones hadn't ended, and neither search can find a mechanism that wasn't among its routes.", "On our structures, mostly of non-metals, VASP's single points repeated 133 of r²SCAN+rVV10's barriers to 0.008 eV on average (1% of their mean size), and 159 reaction energies to 0.012 eV (1%). A finer k-mesh moved such values by under 0.01 eV on average (under 1%), and by 0.17 eV at most.", "Energies are electronic ones, extrapolated to no smearing, with no zero-point, thermal or entropy terms and no spin–orbit coupling. They hold for this slab and coverage, and the slab's size wasn't varied for this case."], "reacting_bonds": {"site_and_mechanism": "the two groups join and leave", "bonds_to_form": ["Cl159–H158"], "bonds_to_break": ["Ge15–H158"], "bonds_free_to_break_or_stay": ["Ge11–Cl159"]}, "outcome": "No saddle was found. The atoms were dragged into the product's bonding, and fell out of it when they were let go. So as far as it was followed, the step needs only the rise to the products apart. The rest of the way to the gas wasn't calculated.", "values": [{"quantity": "rise with no saddle", "definition": "The energy of the products apart less that of the surface before the step. r²SCAN+rVV10 found no saddle on the way. The other methods didn't test for one.", "eV": {"r²SCAN+rVV10": 2.19, "HSE06-D3(BJ)": 2.17, "rev-vdW-DF2": 1.75, "RPBE": 1.48}, "agreement": "The slab's 3 methods with dispersion span 0.44 eV, or 20% of r²SCAN+rVV10's value.", "zero_point_term_to_add_eV": {"r²SCAN+rVV10": -0.06}}, {"quantity": "reaction energy", "definition": "The energy of the products apart less that of the surface before the step. It's negative where the step releases energy. The surface after is the lowest of 3 relaxed forms.", "eV": {"r²SCAN+rVV10": 2.19, "HSE06-D3(BJ)": 2.17, "rev-vdW-DF2": 1.75, "RPBE": 1.48}, "agreement": "The slab's 3 methods with dispersion agree on the sign, and span 0.44 eV, or 20% of r²SCAN+rVV10's value. RPBE, without dispersion, has the same sign as r²SCAN+rVV10.", "zero_point_term_to_add_eV": {"r²SCAN+rVV10": -0.06}}], "states": {"about": "All of these are r²SCAN+rVV10's, unless a key names another method. An atom's number is its place in the cell, and a bonded neighbour is any atom within about 1.3 times the sum of the covalent radii, which at a saddle can be a mere contact. Energies count from the surface before the step, with any arriving gas far away. Stiff vibrations are the harmonic ones above 1300 cm⁻¹, of the atoms around the reacting bonds alone. Bader's charges are left out where their basins were doubtful, and on a slab with covalent bonds between like atoms, where their signs can mislead. Löwdin's are on another scale, and are too positive by the electrons that their orbitals miss, as their mean shows. A slab's gap and edges are those of the whole thin slab at its k-points, surface states and underside included, so they aren't the material's own. Those points omit Γ, so they can overstate even the slab's gap, and serve only to compare states. Where a molecule has no bound empty level, its LUMO is a state of its box. The dipole is the whole cell's, and is positive where its positive end is on top.", "in_order": [{"state": "the surface before the step", "is": "a minimum", "energy_eV": 0.0, "lengths_Å": {"Cl159–H158": 4.08, "Ge15–H158": 1.54, "Ge11–Cl159": 2.19}, "stiff_vibrations_per_cm": [2055, 2064], "bonded_neighbours_Å": {"Ge11": "Cl159 2.19, Ge23 2.45, Ge27 2.45, Ga12 2.50", "Ge15": "H158 1.54, Ge31 2.45, Ge27 2.45, Ge16 2.49", "H158": "Ge15 1.54", "Cl159": "Ge11 2.19"}, "loewdin_charges_e": {"Ge11": 0.27, "Ge15": 0.1, "H158": -0.01, "Cl159": -0.27, "mean of all atoms": 0.03}, "gap_eV": {"r²SCAN+rVV10": 1.58, "HSE06-D3(BJ)": 1.98}, "band_edges_from_the_vacuum_eV": {"r²SCAN+rVV10": {"highest_filled": -5.19, "lowest_empty": -3.61}, "HSE06-D3(BJ)": {"highest_filled": -5.37, "lowest_empty": -3.39}}, "dipole_e_Å": 0.03}, {"state": "the path's start", "is": "a minimum", "energy_eV": 0.0, "lengths_Å": {"Cl159–H158": 4.07, "Ge15–H158": 1.54, "Ge11–Cl159": 2.19}}, {"state": "the path's end", "is": "no minimum, but the point to which the atoms were dragged", "energy_eV": 2.1, "lengths_Å": {"Cl159–H158": 1.29, "Ge15–H158": 3.22, "Ge11–Cl159": 4.05}}, {"state": "the surface after the step", "is": "a minimum", "stiff_vibrations_per_cm": [2049], "bonded_neighbours_Å": {"Ge11": "Ge27 2.50, Ge23 2.52, Ga12 2.52", "Ge15": "Ge27 2.42, Ge31 2.43, Ge16 2.50"}, "loewdin_charges_e": {"Ge11": -0.12, "Ge15": 0.18, "mean of all atoms": 0.03}, "gap_eV": {"r²SCAN+rVV10": 0.89, "HSE06-D3(BJ)": 1.24}, "band_edges_from_the_vacuum_eV": {"r²SCAN+rVV10": {"highest_filled": -5.03, "lowest_empty": -4.15}, "HSE06-D3(BJ)": {"highest_filled": -5.17, "lowest_empty": -3.94}}, "dipole_e_Å": 0.19}, {"state": "the leaving gas", "is": "a molecule of HCl", "lengths_Å": {"Cl159–H158": 1.28}, "stiff_vibrations_per_cm": [2971], "bonded_neighbours_Å": {"H158": "Cl159 1.28", "Cl159": "H158 1.28"}, "loewdin_charges_e": {"H158": 0.28, "Cl159": -0.19, "mean of all atoms": 0.05}, "homo_lumo_gap_eV": {"r²SCAN+rVV10": 7.77, "HSE06-D3(BJ)": 8.29}}]}, "structures": {"about": "Positions in Å of the reacting groups and the atoms that hold them, with the vacuum along +z. The slab is periodic in its plane, so two bonded atoms may be printed a cell apart. The minima and saddles are r²SCAN+rVV10's.", "the path's start": "Ge11 8.67 8.00 15.32; Ga12 11.16 8.00 15.06; Ge15 8.74 12.01 15.34; Ge16 11.23 12.05 15.34; Ge23 8.07 5.98 14.08; Ge27 8.08 10.02 14.08; Ge31 8.11 14.00 14.07; H158 8.20 12.02 16.78; Cl159 7.84 8.00 17.35", "the surface after the step": "Ge11 8.44 7.93 15.82; Ga12 10.86 7.97 15.12; Ge15 8.85 11.89 14.93; Ge16 11.32 12.02 15.28; Ge23 8.12 6.08 14.14; Ge27 8.05 9.75 14.15; Ge31 8.10 14.02 14.01"}, "run_times": ["relaxations with the learned potential PET-MAD and D3(BJ) (159 atoms): 39 s on 8 vCPUs (AMD EPYC).", "search for the step's paths with the learned potential PET-MAD and D3(BJ) (159 atoms): 764 s on 16 vCPUs (AMD EPYC).", "r²SCAN+rVV10 relaxation in our DFT code, with the learned potential PET-MAD choosing the steps, 7 runs (157 to 159 atoms): 163 to 3,824 s each on 16 vCPUs (AMD EPYC, Intel Xeon).", "r²SCAN+rVV10 single point in our DFT code, with a search for lower electronic states, 8 runs (157 to 159 atoms): 370 to 1,565 s each on 16 vCPUs (AMD EPYC, Intel Xeon).", "r²SCAN+rVV10 search for saddles and their ends in our DFT code, with the learned potential PET-MAD choosing the steps (159 atoms): 8,151 s on 16 vCPUs (AMD EPYC).", "r²SCAN+rVV10 relaxation of a molecule in our DFT code, with the learned potential PET-MAD choosing the steps (2 atoms): 24 s on 8 vCPUs (Intel Xeon).", "r²SCAN+rVV10 single point of a molecule in our DFT code, with a search for lower electronic states (2 atoms): 37 s on 8 vCPUs (Intel Xeon).", "rev-vdW-DF2 single point of a molecule in our DFT code, with a search for lower electronic states (2 atoms): 12 s on 8 vCPUs (AMD EPYC).", "RPBE single point of a molecule in our DFT code, with a search for lower electronic states (2 atoms): 7 s on 8 vCPUs (AMD EPYC).", "HSE06-D3(BJ) single point of a molecule in our DFT code, with a search for lower electronic states (2 atoms): 13 s on 8 vCPUs (AMD EPYC).", "rev-vdW-DF2 single point in our DFT code, with a search for lower electronic states, 2 runs (157 to 159 atoms): 186 to 315 s each on 16 vCPUs (AMD EPYC, Intel Xeon).", "RPBE single point in our DFT code, with a search for lower electronic states, 2 runs (157 to 159 atoms): 308 to 472 s each on 16 vCPUs (AMD EPYC 9755, Intel Xeon).", "HSE06-D3(BJ) single point in our DFT code, with a search for lower electronic states, 2 runs (157 to 159 atoms): 36 to 37 s each on one H100.", "r²SCAN+rVV10 force constants by finite differences in our DFT code, 2 runs (157 to 159 atoms): 2,377 to 3,472 s each on 16 vCPUs (AMD EPYC 9755, Intel Xeon Platinum 8488C).", "r²SCAN+rVV10 force constants by finite differences in our DFT code (2 atoms): 27 s on 8 vCPUs (AMD EPYC)."]}